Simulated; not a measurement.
{"formula": "MnSe3O9", "space_group": "Cc", "property": "orbital make-up of the electronic states", "method": {"name": "r²SCAN+U (U = 1.7 eV on Mn), with Löwdin's projections of the states", "program": "our DFT code", "known_error": "In our tests on eleven compounds of Cr to Ni, VASP's U, which acts on other orbitals than our DFT code's, gave the d states 1 to 9 points more of the valence edge, in one made the lowest empty state another band's, and moved the d states' centre up by up to 0.4 eV and the anion's p down by up to 0.6 in the five where those were compared, while another choice of orbitals often changes a share by 10 to 60% of itself."}, "notes": ["Our DFT code projects the states on free atoms' orbitals, made orthogonal by Löwdin's method, and our own script averages over energy, so counts and shares are approximate.", "A shell's centre is the mean energy of the middle 80% of its filled states, over all its element's atoms, and its marks are the means around their 10% and 90% points. Its count includes its share of the bonds, so a formally empty shell has one too.", "What a shell has below the lowest energy that is counted, as in the 2s bands of N, O and F, is left out, so its count can be short.", "Energies are from the valence-band top, and states are counted down to −12 eV. A shell may have gaps between its marks, so its centre is a mean and needn't be a level. Weight in a distant band can pull a mark far out, and the centre too.", "The U lowers the filled states of the shell that it acts on and raises the empty ones, so these figures depend on its size.", "The shares of the highest filled and the lowest empty state are means over any states that are degenerate with them. Those within 0.3 eV can differ, since a flatter band nearby can outweigh that state.", "The rest of the states lies in shells that aren't named, such as most elements' outer s, or in no orbital, as between the atoms. Most metals' empty p shells aren't projected on, so their neighbours' counts and shares take in part of that weight.", "These states are calculated without spin–orbit coupling, which would split Se 4p.", "The remaining notes are on the crystal's structure and ground state.", "In our tests on oxides of divalent Mn or Ni, the gap in r²SCAN with a U was mostly too narrow, by up to 1.8 eV.", "r²SCAN+U can choose the wrong magnetic order, or give one to a crystal that really has none."], "structure": {"cell": {"a": 13.895, "b": 7.491, "c": 9.715, "beta": 125.8}, "sites": [["Mn", "4a", 0, 0.1983, 0], ["Se", "4a", 0.1374, 0.4302, 0.8209], ["Se", "4a", 0.2675, 0.0062, 0.7844], ["Se", "4a", 0.3542, 0.3526, 0.7009], ["O", "4a", 0.0486, 0.3294, 0.8536], ["O", "4a", 0.0577, 0.4294, 0.1656], ["O", "4a", 0.1357, -0.0028, 0.1055], ["O", "4a", 0.2138, 0.3748, 0.537], ["O", "4a", 0.2773, 0.1175, 0.9327], ["O", "4a", 0.3263, 0.1913, 0.3306], ["O", "4a", 0.3645, 0.1211, 0.7422], ["O", "4a", 0.383, 0.4584, 0.8662], ["O", "4a", 0.4528, 0.3901, 0.6667]], "relaxed_in": "r²SCAN+U (U = 1.7 eV on Mn)", "starting_structure": "a calculated one from the Alexandria database"}, "values": {"filled_shells": {"Mn 3d": {"electrons_per_atom": 5.1, "centre_eV": -1.84, "lower_mark_eV": -4.5, "upper_mark_eV": -0.2}, "Se 4p": {"electrons_per_atom": 1.7, "centre_eV": -5.85, "lower_mark_eV": -8.0, "upper_mark_eV": -3.1}, "O 2p": {"electrons_per_atom": 4.8, "centre_eV": -3.32, "lower_mark_eV": -7.0, "upper_mark_eV": -1.4}}, "shares_within_0.3_eV_of_the_valence_band_top_percent": {"Mn 3d": 53, "O 2p": 39, "Se 4p": 3, "the rest": 5}, "shares_within_0.3_eV_of_the_conduction_band_bottom_percent": {"Se 4p": 46, "O 2p": 41, "Mn 3d": 2, "the rest": 11}, "shares_of_the_highest_filled_state_percent": {"Mn 3d": 51, "O 2p": 42, "Se 4p": 2, "the rest": 5}, "shares_of_the_lowest_empty_state_percent": {"Se 4p": 47, "O 2p": 40, "Mn 3d": 3, "the rest": 10}}, "ground_state": {"method": "r²SCAN+U", "program": "our DFT code", "energy_above_hull_meV_per_atom": 116, "magnetic_order": "antiferromagnetic"}, "run_times": {"this_property": ["Our DFT code, r²SCAN+U single point with density of states (52 atoms, 48 k-points, 280-point k-mesh for the density of states, spin-polarised): 25 min on 16 vCPUs (AMD EPYC)."]}}